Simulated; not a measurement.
{"formula": "CoNi6Pt5", "space_group": "Immm", "property": "Bader charges", "method": {"name": "r²SCAN, with Bader's analysis of the density", "program": "our DFT code", "known_error": "In our tests on over 100 crystals, our DFT code's and VASP's mean charges of an element differed by 0.01 e in the median, and by about 0.3 e at most, in perchlorates, where our DFT code's match a calculation with all the electrons."}, "notes": ["Sites are numbered by element in the order of the structure's list, and are given only where an element's atoms differ by 0.05 e or more.", "A Bader charge is not an oxidation state: in a salt it's usually smaller, and in an alloy it also counts how the atoms share the space.", "Our own script averages the atoms' charges, and gives any maximum of the density on a bond between two like atoms of a non-metal or metalloid to those atoms.", "Electrons between the atoms, as in an electride, count as an atom's unless the density has a maximum there.", "The values leave out spin–orbit coupling.", "The remaining notes are on the crystal's structure and ground state.", "r²SCAN puts the magnetic metals Cr, Fe and Co too low in energy beside many of their compounds, so one that has been made can seem unstable, most of all where that element is among its competing phases.", "r²SCAN can give a metal moments that are too large, or that the real one lacks, and can choose the wrong order."], "values": {"mean_charges_e": {"Co": 0.45, "Ni": 0.34, "Pt": -0.5}, "charges_of_unlike_sites_e": {"Pt1": -0.41, "Pt2": -0.44, "Pt3": -0.6}, "mean_basin_volumes_Å3": {"Co": 10.4, "Ni": 10.1, "Pt": 16.4}}, "structure": {"cell": {"a": 3.761, "b": 7.208, "c": 11.299}, "sites": [["Co", "2a", 0, 0, 0], ["Ni", "4h", 0, 0.254, 0.5], ["Ni", "8l", 0, 0.2472, 0.1643], ["Pt", "2d", 0.5, 0, 0.5], ["Pt", "4i", 0, 0, 0.3322], ["Pt", "4j", 0.5, 0, 0.1594]], "relaxed_in": "r²SCAN", "starting_structure": "a calculated one from the Alexandria database"}, "ground_state": {"method": "r²SCAN", "program": "our DFT code", "energy_above_hull_meV_per_atom": 17, "magnetic_order": "ferromagnetic"}, "run_times": {"this_property": ["Our DFT code, r²SCAN single point with Bader charges (12 atoms, 675 k-points, spin-polarised): 1.7 min on 16 vCPUs (AMD EPYC)."]}}